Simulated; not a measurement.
{"subject": "Segregation of As in place of Si to the coincidence interface of tetragonal MoSi2(110) with O-terminated α-quartz SiO2(0001)", "series": ["Guests in place of Si at the coincidence interface of tetragonal MoSi2(110) with O-terminated α-quartz SiO2(0001), in which the guest changes", "As in place of Si at the interfaces of MoSi2 (C11b), in which the other material or the faces that meet changes"], "method": "Plane-wave PAW r²SCAN, at a cutoff of 540 eV, with no spin–orbit coupling, zero-point energy or entropy. The periodic cell has 260 sites and one guest for every 1.59 nm² of the interface, 13.6 Å from its images. Its size is fixed, and its second interface, whose atoms are held, is 11.6 Å away across the MoSi2. The learned potential PET-MAD proposed forms at the interface from 94 starts. r²SCAN relaxed 7 of those forms, mostly the likeliest to be lowest. The perfect crystal, in a cell of 81 sites, was searched likewise. Throughout, the perfect crystal included, the guest replaces one Si atom. It may prefer another sort of site, which isn't compared here. A guest beside a vacancy wasn't tried, and a large one may lie lower there. Nor was it tried on the sites of the SiO2 or inside that, where it may lie lower. Relaxations ran to 0.015 eV/Å, looser than the program's default, on 2 k-points with a Gaussian smearing of 0.25 eV. Each energy is a single point on 16 k-points, at a smearing of 0.15 eV, with a search for lower electronic states, extrapolated to no smearing. In those the program solves a few k-points and interpolates to the rest, which isn't its default, and the search's trials take a coarser mesh. The other cells' meshes are about as dense. The other methods are such single points on r²SCAN's lowest structures, scaled to their own volume of MoSi2: PBEsol (510 eV, lengths × 0.9978) and RPBE (510 eV, lengths × 1.0101). Neighbours are an element's atoms up to 1.25 times as far as its nearest. A segregation energy is a form's energy less that of the guest's lowest form in the perfect crystal, so a negative one means that the interface binds it. The perfect crystal's lowest form was also relaxed in r²SCAN in a cell of 432 sites. That changes its lowest energy by -0.05 eV in r²SCAN, -0.05 eV in PBEsol and -0.05 eV in RPBE, and the segregation energies count from there. Whether the guest would dissolve or precipitate isn't tested.", "known_errors": "In our tests on 6 cases at interfaces, twice the area moved the lowest segregation energy by 0.04 eV on average (8% of the mean size, and at most 0.11 eV), and the change in the work of separation by 0.07 eV on average (8% of the mean size, and at most 0.18 eV). Harder searches on other potentials found a form over 0.05 eV lower, in the bulk or at the interface, in none of 20 random cases, and on the faces in 4 of 20. None of those tests had a compound wire or SiO2. In MoSi2 and WSi2 a defect's energy can converge slowly with the cell's size. So a weak binding's sign may differ at a lower coverage. ", "lab_check": "Too few measurements could be compared to pass or fail our segregation energies at interfaces. Against the only one, a loosely measured enthalpy at Al's interface with Al₂O₃, r²SCAN bound the guest too weakly, by 57% of the measured size.", "clean_interface": {"method": "r²SCAN", "surface_cells_of_wire_and_partner": [9, 7], "angle_between_their_shortest_lattice_vectors_deg": 19.0, "wire_strain_percent": 0, "partner_principal_strains_percent": [4.4, 4.0], "wire_thickness_A": 11.6, "partner_thickness_A": 11.3, "wire_atoms_in_a_full_layer": 27, "wire_atoms_added_at_the_interface": 6, "wires_outer_layers": [{"atoms": 6, "spacing_from_the_partners_first_layer_A": 0.84}, {"atoms": 27, "spacing_from_the_partners_first_layer_A": 2.99}], "pairs_across_the_interface": {"Mo-O": {"shortest_A": 1.95, "within_2.64_A": {"pairs_per_nm2": 2.5, "mean_A": 2.26}}, "Mo-Si": {"shortest_A": 3.43}, "Si-O": {"shortest_A": 1.62, "within_2.12_A": {"pairs_per_nm2": 7.5, "mean_A": 1.64}}, "Si-Si": {"shortest_A": 2.95}}, "work_of_separation_J_m2": 5.44, "parted_face": "The faces keep the interface's own arrangement or number of atoms, so they aren't both perfect.", "work_of_adhesion_against_a_perfect_face_J_m2": 4.83, "work_of_parting_one_layer_within_the_wire_J_m2": 3.98, "bonds_that_the_partners_bare_face_formed_A": {"O-O": [1.45, 1.6, 1.61, 1.61, 1.61, 1.62]}, "partner": "Every layer of it has distorted, by 0.36 to 0.96 Å.", "found_by": "learned potentials' searches over translations and the number of the wire's formula units, with the lowest forms relaxed in r²SCAN. The orientation and termination were chosen, and the interface was kept sharp.", "antisites": "The clean interface already has Mo on a site of the crystal's Si (1.3 Å from the plane). Sites here are named by their atoms in the clean cell. So a guest or vacancy in such an atom's place is really on the other sublattice, and its binding includes that antisite's removal, while the other element in its place restores the crystal's order."}, "in_the_perfect_crystal": [{"form": "in place of Si", "r²SCAN": {"site_without_the_guest": {"neighbours": "9 Si at a mean 2.88 Å and 5 Mo at a mean 2.60 Å", "Voronoi_volume_A3": 13.4}, "guest_to_neighbours_A": {"Mo": [2.6, 2.6, 2.6, 2.6, 2.63], "Si": [2.64, 2.69, 2.69, 2.69, 2.69, 3.22, 3.22, 3.22, 3.22]}, "guest_Voronoi_volume_A3": 13.8, "largest_move_of_the_host_A": 0.06, "guest_Bader_charge_e": -0.54}}], "at_the_interface": [{"form": "in place of Si, 1.7 Å from the plane (the roomiest site)", "such_places_per_nm2": 0.63, "r²SCAN": {"site_without_the_guest": {"neighbours": "5 Mo at a mean 2.63 Å, 5 Si at a mean 2.86 Å and 2 O at a mean 3.64 Å", "Voronoi_volume_A3": 17.9}, "guest_to_neighbours_A": {"Mo": [2.52, 2.61, 2.66, 2.71, 2.87], "Si": [2.66, 2.91, 2.93, 3.3], "O": [3.2, 3.82]}, "guest_Voronoi_volume_A3": 19.8, "largest_move_of_the_host_A": 0.22, "guest_Bader_charge_e": -0.61, "segregation_energy_eV": -1.01}}, {"form": "in place of Si, 1.7 Å from the plane", "such_places_per_nm2": 0.63, "r²SCAN": {"site_without_the_guest": {"neighbours": "3 Si at a mean 2.60 Å, 5 Mo at a mean 2.64 Å and 2 O at a mean 3.54 Å", "Voronoi_volume_A3": 17.0}, "guest_to_neighbours_A": {"Si": [2.6, 2.72, 2.8, 3.25], "Mo": [2.64, 2.65, 2.66, 2.67, 2.73], "O": [3.32, 3.53]}, "guest_Voronoi_volume_A3": 17.9, "largest_move_of_the_host_A": 0.29, "guest_Bader_charge_e": -0.53, "segregation_energy_eV": -0.95}}, {"form": "in place of Si, 1.7 Å from the plane", "such_places_per_nm2": 0.63, "r²SCAN": {"site_without_the_guest": {"neighbours": "5 Mo at a mean 2.60 Å, 6 Si at a mean 2.89 Å and 3 O at a mean 3.74 Å", "Voronoi_volume_A3": 16.3}, "guest_to_neighbours_A": {"Mo": [2.57, 2.6, 2.61, 2.64, 2.68], "Si": [2.8, 2.81, 2.85, 2.86, 3.32, 3.35], "O": [3.26, 3.76, 3.99]}, "guest_Voronoi_volume_A3": 17.4, "largest_move_of_the_host_A": 0.12, "guest_Bader_charge_e": -0.63, "segregation_energy_eV": -0.88}}, {"form": "in place of Si, 1.8 Å from the plane", "such_places_per_nm2": 0.63, "r²SCAN": {"site_without_the_guest": {"neighbours": "7 Si at a mean 2.85 Å, 4 Mo at a mean 2.61 Å and 2 O at a mean 3.54 Å", "Voronoi_volume_A3": 15.8}, "guest_to_neighbours_A": {"Mo": [2.59, 2.64, 2.65, 2.73], "Si": [2.61, 2.72, 2.78, 2.79, 3.09, 3.24], "O": [3.06, 3.69]}, "guest_Voronoi_volume_A3": 16.8, "largest_move_of_the_host_A": 0.24, "guest_Bader_charge_e": -0.44, "segregation_energy_eV": -0.85}}, {"form": "in place of Si, 1.7 Å from the plane", "such_places_per_nm2": 0.63, "r²SCAN": {"site_without_the_guest": {"neighbours": "5 Si at a mean 2.75 Å and 4 Mo at a mean 2.61 Å", "Voronoi_volume_A3": 16.9}, "guest_to_neighbours_A": {"Mo": [2.59, 2.61, 2.69, 2.7], "Si": [2.65, 2.75, 2.78, 2.83, 3.21, 3.25, 3.29], "O": [3.43, 3.63]}, "guest_Voronoi_volume_A3": 17.8, "largest_move_of_the_host_A": 0.11, "guest_Bader_charge_e": -0.46, "segregation_energy_eV": -0.81}}, {"form": "in place of Si, 1.7 Å from the plane", "such_places_per_nm2": 0.63, "r²SCAN": {"site_without_the_guest": {"neighbours": "4 Si at a mean 2.73 Å, 5 Mo at a mean 2.65 Å and 2 O at a mean 3.58 Å", "Voronoi_volume_A3": 17.2}, "guest_to_neighbours_A": {"Mo": [2.57, 2.66, 2.68, 2.68, 2.84], "Si": [2.64, 2.76, 2.8, 3.19], "O": [3.22, 3.76]}, "guest_Voronoi_volume_A3": 18.4, "largest_move_of_the_host_A": 0.13, "guest_Bader_charge_e": -0.53, "segregation_energy_eV": -0.76}}, {"form": "in place of Si, 0.5 Å from the plane, towards the SiO2 (the tightest site)", "such_places_per_nm2": 0.63, "r²SCAN": {"site_without_the_guest": {"neighbours": "2 O at a mean 1.62 Å", "Voronoi_volume_A3": 14.1}, "guest_off_that_site_A": 0.47, "guest_to_neighbours_A": {"O": [1.83, 1.86]}, "guest_Voronoi_volume_A3": 16.7, "largest_move_of_the_host_A": 0.43, "guest_Bader_charge_e": 0.95, "segregation_energy_eV": 1.52}}], "lowest_form": {"segregation_energy_eV": {"r²SCAN": -1.01, "PBEsol": -0.9, "RPBE": -1.0}, "agreement": "The methods agree on the sign. In r²SCAN, PBEsol and RPBE the interface binds the guest. They span 0.11 eV, or 11% of the largest."}, "cohesion": {"method": "The cell is parted between its two materials by 13 Å of vacuum, with a dipole correction, and relaxed. The change in the work of separation is the guest's energy on the faces less that in its lowest form at the interface (Rice and Wang's measure), so a positive one strengthens it and a negative one embrittles it. This is ideal brittle parting, with no plasticity, and it matters only as far as the guest gathers there. r²SCAN relaxed 7 of the potential's forms on the faces. The two materials stay joined at the cell's second interface.", "lab_check": "This sort missed its lab check, of the sign of a guest's effect on adhesion. With the guest in the lowest form that counted on either face, r²SCAN (in some cases r²SCAN+rVV10) had the right sign in 12 of 13 cases where it lowers a measured adhesion, and in 6 of 11 where it raises one (3 of 11 before we found values on oxides' faces unsound, and stopped counting them). With the guest kept on the wire's face those were 9 of 13 and 9 of 11. Most of the measurements are loose, and a bare face can be far more reactive than a real one.", "doubts": ["The bare oxygen-rich face is far more reactive than a real one, and the lowest way of pairing its oxygens wasn't searched for.", "Some of these results are doubtful; see the notes after them."], "with_the_guest_on_the_face_of_the_wire": {"form": "in place of Si, in the outermost plane of the face of MoSi2", "r²SCAN": {"site_without_the_guest": {"neighbours": "2 Si at a mean 2.33 Å and 2 Mo at a mean 2.91 Å"}, "guest_to_neighbours_A": {"Si": [2.33, 2.35], "Mo": [2.97, 2.98]}, "largest_move_of_the_host_A": 0.21, "guest_Bader_charge_e": -0.79, "change_in_work_function_eV": 0.03, "segregation_energy_eV": -2.54}, "change_in_work_of_separation_eV_per_guest": {"r²SCAN": -1.53, "PBEsol": -1.47, "RPBE": -1.39}, "at_this_coverage": {"r²SCAN": {"J_m2": -0.15, "percent_of_the_clean_work": -2.8}}, "agreement": "The methods agree on the sign. In r²SCAN, PBEsol and RPBE it lowers the work of this parting, which may not be the easiest. They span 0.14 eV, or 9% of the largest."}, "with_the_guest_on_the_face_of_the_other_material": "No value is given. That parting may be the easier one.", "notes_on_the_results": {"doubts": ["The host's moves on the faces count from a stored cell, which moves by up to 0.2 Å with no guest.", "In r²SCAN, PBEsol and RPBE, on the faces, the cell without the guest is magnetic, and the guest can change its moments.", "The clean MoSi2 parts more easily within itself, so this isn't where the joint would break, and its own atoms may also gain by staying on the other face.", "So its faces are metastable, and the value of a guest that disturbs them is unsure by up to about 2.0 eV."]}}, "structure": {"about": "The lowest form at the interface, relaxed in r²SCAN, in Å, from the guest outwards. The interface is normal to z.", "cell": [[13.552, 0.0, 0.0], [6.744, 11.755, 0.0], [-0.234, 0.089, 22.927]], "atoms": "As 0.00 0.00 0.00; Mo 2.06 -1.43 -0.30; Mo -0.20 2.60 -0.12; Mo 0.88 0.62 -2.44; Si -0.26 -2.64 -0.21; Mo 2.23 1.27 0.85; Mo -2.54 -1.31 -0.23; Si -1.36 -0.69 -2.48; Si -2.62 1.29 -0.18; O 0.04 2.49 2.00; Si 0.92 -2.02 -2.44; Si -1.35 1.91 -2.40; Si -3.15 -0.73 2.00; O 2.66 0.72 2.65; Si 3.13 -0.71 -2.47; Si 0.89 3.18 -2.39; O -2.24 -1.05 3.31; Si 4.23 -0.11 -0.27; Mo -1.36 -3.31 -2.45; Si 2.09 3.82 -0.18; Si 3.13 1.89 -2.40; Mo 2.02 -3.92 0.32; Mo -3.62 0.59 -2.46; Si -2.47 3.81 -0.19; O -0.89 -3.40 3.00; Si -2.47 -3.91 -0.15; Si -0.53 3.23 3.31; Si -0.21 -0.04 -4.72; Si -0.02 -4.31 1.99; Si -3.62 -2.00 -2.42; Si -4.81 -0.04 -0.29; Si -1.42 -2.25 4.02; Mo 4.34 2.48 -0.14; O -0.16 -1.61 4.76; O -1.71 2.38 4.10; Si 3.50 -0.26 3.63; Si 4.28 -2.75 -0.16; Si -0.21 5.15 -0.23; O -4.49 0.01 2.61; O 1.58 -4.23 2.60; Mo 3.17 -3.35 -2.45; Mo -0.22 -5.23 -0.24; O 2.46 -1.15 4.50; Si 0.95 -4.60 -2.38; Si 2.02 1.26 -4.70; Mo 2.03 -1.36 -4.69; Mo -1.37 4.49 -2.44; Mo -0.23 2.55 -4.71; Si -3.63 3.20 -2.44; Si -0.24 -2.68 -4.72; Mo -4.80 2.56 -0.31; Si -2.49 1.25 -4.70; O 4.52 -1.24 2.82; Mo -2.49 -1.36 -4.69; Si -4.80 -2.68 -0.18; O -1.19 4.67 2.86; O 0.68 3.56 4.35; Si 1.22 -1.29 5.52; Mo 5.40 0.60 -2.48; Mo 3.15 4.50 -2.45; Si -2.31 5.46 1.99; Si 5.41 -2.04 -2.45; Si -3.02 2.28 5.05; O -2.48 -2.97 5.01; Si -3.61 -4.62 -2.46; Si 0.88 5.81 -2.48; O 0.99 0.10 6.30; Si 4.30 -0.05 -4.72; O -4.38 2.08 4.17; Si 2.02 3.87 -4.72; Si -5.89 -0.73 -2.51; O 4.47 0.58 4.64; Si -5.40 1.10 3.40; Si 2.05 -3.98 -4.69; Si -2.48 3.86 -4.73; Si 6.54 1.14 -0.28; Si -2.47 -3.96 -4.74; Si 5.78 2.71 1.88; Si -4.74 -0.05 -4.74; Si 4.27 5.17 -0.24; Si 5.39 3.19 -2.42; Si 2.42 -5.14 3.71; O -2.91 1.03 6.09; Mo 4.28 2.54 -4.73; Si 1.85 3.83 5.43; Si 4.29 -2.69 -4.69; O 3.31 3.96 4.74; Si -0.26 5.15 -4.75; Mo 0.91 0.57 -6.94; O 3.57 -4.22 4.38; Mo -0.22 -5.29 -4.68; Mo -4.70 -5.30 -0.27; Si -1.39 -0.75 -6.92; O -3.64 5.38 2.98; Mo -4.76 2.56 -4.70; O 1.49 -2.52 6.55; Mo -5.87 -3.33 -2.47; Si -4.74 -2.67 -4.70; Mo -7.07 -1.39 -0.29; O 1.96 2.58 6.44; O 5.41 3.65 3.16; Si -4.36 -5.46 2.05; O 3.69 5.69 2.82; Si 0.88 -2.02 -7.04; Si -1.35 1.90 -7.02; Si -3.93 -2.79 5.70; O -5.16 -2.75 4.64; O 1.31 -5.70 4.73; Si 1.40 1.32 7.28; Si 4.44 4.73 3.89; Si 3.15 -0.83 -6.86; O -3.22 3.65 5.88; Si 6.58 3.96 -0.15; O -3.98 -1.40 6.49; O -6.42 0.30 4.39; Mo -1.34 -3.33 -6.92; Si 0.88 3.20 -7.07; O 7.19 1.95 2.39; Mo -3.64 0.59 -6.92; Si 3.12 2.01 -7.00; Si -3.36 -0.08 7.19; O -5.31 -4.92 3.25; Si -6.93 -4.01 -0.20; Si 5.90 0.55 5.41; O -0.12 -4.65 6.63; O -7.04 -2.85 2.89; Si -7.71 -1.69 1.98; Si -3.60 -2.03 -7.03; Si 6.52 1.25 -4.74; Si 4.25 5.16 -4.75; Si -6.20 -3.75 3.91; O -2.01 -0.53 7.98; O 1.53 5.21 6.22; O 0.08 1.82 8.07; Si 7.67 1.91 -2.47; Mo 3.18 -3.33 -6.91; Si 5.40 5.84 -2.48; Si 0.69 -3.55 7.51; Si 0.87 -4.63 -6.91; Mo -1.37 4.53 -6.99; O 4.77 -2.99 6.35; Si -3.62 3.18 -7.00; Mo -4.73 -5.29 -4.71; Mo -7.02 -1.35 -4.72; O 2.55 0.77 8.27; O -1.30 4.06 7.61; O -0.41 -2.70 8.36; O -4.16 -4.08 6.61; Si -2.66 4.69 6.98; O 6.09 2.00 6.07; O 5.96 -0.63 6.51; Mo 3.15 4.54 -6.97; Mo 5.43 0.58 -7.05; Si 6.53 3.87 -4.70; Si -0.37 -0.04 -9.01; Si 5.43 -2.02 -7.04; Si -3.61 -4.60 -7.02; Si 0.90 5.83 -6.99; Si -5.90 -0.74 -6.99; O 5.40 5.66 4.80; Mo 7.64 4.52 -2.45; Si -1.33 -1.55 9.04; Si -0.57 3.15 8.72; Si 5.38 -1.89 7.35; Si -6.99 -3.97 -4.73; O 4.14 -1.41 8.25; O -4.53 0.49 8.15; Si 5.39 3.23 -7.03; Mo -0.25 2.55 -9.19; Mo 2.01 -1.47 -9.21; Si 3.64 0.32 -8.82; Mo -2.52 -1.38 -9.15; O 1.79 -4.34 8.41; Mo -5.88 -3.31 -6.91; Si -8.12 -4.65 -2.44; Si 3.32 -0.36 9.15; O -7.29 -4.48 4.84; O 4.91 3.56 7.80; Si -2.53 1.18 -9.48; Si -0.32 -2.63 -9.59; Si 2.02 -3.98 -8.97; O -0.36 -0.68 10.02; Si 6.34 3.15 7.18; Si 8.77 5.18 -0.21; O 0.64 4.02 9.38; O -3.82 4.99 8.06; Si -4.72 -0.01 -9.08; Si -4.70 -5.44 7.29; O 2.22 -1.24 9.97; O -1.71 2.75 9.79; O -2.53 -2.22 9.87; O 3.32 5.72 8.07; Si -2.55 3.76 -9.44; Mo 4.23 2.62 -9.23; Si 7.68 1.93 -6.96; O 7.01 4.45 6.50; Si 2.01 4.02 -9.55; Si 6.76 5.81 5.67; Mo -4.76 2.54 -9.11; Si 5.43 5.85 -7.01; Mo -0.15 -5.23 -9.25; Mo -9.21 -5.34 -0.21; Si 1.83 1.63 -10.36; Si -5.39 1.47 9.13; Si 4.24 -2.66 -9.47; Si -0.24 5.18 -9.41; Si -2.46 -4.08 -9.65; Si 4.25 4.63 8.82; Si -4.75 -2.58 -9.45; O 1.64 -0.03 -10.86; Si 2.44 -5.66 9.12; Si 0.93 -1.03 10.92; O 4.39 0.38 10.10; O 3.29 3.83 9.83; O -6.97 -2.53 8.24; O -4.32 2.21 10.07; Si -8.77 -4.33 5.47; Si 8.77 5.16 -4.72; Si 1.81 3.72 10.46; Mo 7.66 4.53 -6.92; O 0.80 -2.35 -11.00; O 1.62 2.20 10.97; O -5.95 -5.00 8.23; Si 4.30 5.18 -9.15; O 7.37 2.58 8.28; Si 6.57 1.41 -9.26; O -2.26 1.17 -11.17; Si -2.92 2.50 10.82; O -4.95 -3.24 9.85; Mo -4.76 -5.21 -9.11; Mo -9.25 -5.29 -4.70; Si -8.15 -4.65 -6.99; Mo -6.98 -1.42 -9.29; Si -6.32 -3.71 9.14; Si -3.67 -2.89 10.78; Si 9.92 5.82 -2.44; O -3.97 -1.97 -10.97; O -6.49 0.65 9.99; Si -6.89 -3.92 -9.07; O -2.95 3.68 -11.12; O 5.46 5.41 9.54; O 1.90 4.62 -11.19; O 4.32 -3.78 -10.89; O 5.80 1.36 -10.80; O -1.21 5.75 -10.85; Si 6.59 3.91 -9.68; Si 5.77 0.33 10.94; O -9.02 -5.65 6.33; O -0.06 -5.22 -11.25; O -2.82 -4.23 -11.33; O 6.23 -1.15 -11.22; O -7.42 -4.14 10.26; Si 9.94 5.82 -6.95; Si 8.82 5.08 -9.08; Si 6.59 5.36 10.70; O 6.66 3.91 -11.37; O 8.06 5.38 10.00; Mo -9.30 -5.25 -9.19; Si -8.69 -4.74 11.02; O -9.81 -5.23 9.98"}, "run_times": ["relaxations with the learned potential PET-MAD, which propose the guest's sites, 3 runs (81 to 260 atoms): 72 to 1,662 s each on 16 vCPUs (AMD EPYC).", "r²SCAN relaxation, 3 runs (81 atoms): 50 to 152 s each on 8 vCPUs (AMD EPYC, Intel Xeon).", "r²SCAN single point, with a search for lower electronic states, in the DFT code, 4 runs (81 atoms): 231 to 473 s each on 8 vCPUs (AMD EPYC, Intel Xeon).", "PBEsol stresses of the perfect crystal, for its lattice, in the DFT code (3 atoms): 20 s on 16 vCPUs (AMD EPYC).", "PBEsol single point, with a search for lower electronic states, in the DFT code, 4 runs (81 atoms): 78 to 226 s each on 8 vCPUs (AMD EPYC, Intel Xeon).", "RPBE stresses of the perfect crystal, for its lattice, in the DFT code (3 atoms): 19 s on 16 vCPUs (AMD EPYC).", "RPBE single point, with a search for lower electronic states, in the DFT code, 4 runs (81 atoms): 99 to 313 s each on 8 vCPUs (AMD EPYC, Intel Xeon).", "r²SCAN relaxation, 13 runs (260 atoms): 302 to 3,834 s each on 16 vCPUs (AMD EPYC, Intel Xeon, Intel Xeon 6975P-C).", "r²SCAN single point, with a search for lower electronic states, in the DFT code, 8 runs (260 atoms): 888 to 3,473 s each on 32 vCPUs (AMD EPYC, Intel Xeon).", "PBEsol single point, with a search for lower electronic states, in the DFT code, 2 runs (260 atoms): 404 to 448 s each on 32 vCPUs (AMD EPYC).", "RPBE single point, with a search for lower electronic states, in the DFT code, 2 runs (260 atoms): 461 to 518 s each on 32 vCPUs (AMD EPYC, Intel Xeon).", "r²SCAN relaxation, in which at least one calculation stopped for want of memory: 2,984 s on 16 vCPUs (Intel Xeon).", "r²SCAN relaxation, 8 runs (260 to 432 atoms): 19 to 99 s each on one H100.", "r²SCAN single point, with a search for lower electronic states, in the DFT code, 6 runs (260 to 432 atoms): 55 to 241 s each on one H100.", "PBEsol single point, with a search for lower electronic states, in the DFT code, 5 runs (260 to 432 atoms): 24 to 89 s each on one H100.", "RPBE single point, with a search for lower electronic states, in the DFT code, 5 runs (260 to 432 atoms): 21 to 94 s each on one H100.", "rev-vdW-DF2 stresses of the perfect crystal, for its lattice, in the DFT code (3 atoms): 36 s on 16 vCPUs (Intel Xeon).", "rev-vdW-DF2 single point, with a search for lower electronic states, in the DFT code, 2 runs (81 atoms): 112 to 127 s each on 8 vCPUs (AMD EPYC).", "rev-vdW-DF2 single point, with a search for lower electronic states, in the DFT code, 2 runs (432 atoms): 22 to 34 s each on one H100."]}